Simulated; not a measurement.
{"series": "A free film of HfO2 with faces that come from the fluorite cube's {100}, 8 layers of cations thick, at its crystal's own lattice, with 2 × (H2O taken up) on each face of the cell", "what_changes": "the phase and its face", "about": "These values are gathered from the members' own records, and the series may have further members that aren't given here. A pair of members is compared in the methods that have both. The methods disagree on it if two put it in opposite orders, each by more than any stated margin, and it's otherwise too close to tell if one is within that margin. Signs are counted likewise. A percentage is null where the mean size is within the margin. Agreement between methods doesn't show that they're right.", "quantities": [{"quantity": "the mean surface energy of its two faces, against free H2O at 0 K, in J/m²", "methods_and_checks": ["Single points, in VASP unless another code is named, on r²SCAN+rVV10 structures that the learned potential PET-MAD searched, at 0 K with static nuclei. One-shot HSE06 is HSE06's energy and levels on r²SCAN+rVV10's orbitals, without self-consistency. r²SCAN+rVV10's adsorption energies of water, with no vibrations, against 10 heats measured on oxides' powders: 39% off on average (our mark is 25%), and 10 are too large in size; the changes between them are 59% off (mark 50%), and 26 of 33 go the right way. This missed our marks. r²SCAN+rVV10's adsorption energies of water and ammonia, with no vibrations, against 6 from thermal desorption off single faces of TiO2 and MgO: 24% off on average (our mark is 25%), and 5 are too large in size; the changes between them are 40% off (mark 50%), and 6 of 6 go the right way. This met our marks. r²SCAN+rVV10's surface energies with water, against 7 measured on powders: 62% off on average (our mark is 25%), and 0 are too large in size; the changes between them are 92% off (mark 50%), and 13 of 17 go the right way. This missed our marks. A search with twice the effort, from another seed, found a lower form, by over 0.02 J/m², in 3 of 34 films with an ending or moved ions that keep their phase. The largest gain was 0.09 J/m², or 8% of their mean surface energy. The records give the forms so found, but a film with no such start may have missed as much."], "members": [{"member": "monoclinic (P2₁/c), (001)", "r²SCAN+rVV10": -0.036, "r²SCAN": -0.086, "PBEsol": -0.143, "LDA": -0.404, "one-shot HSE06": 0.034, "HSE06": 0.029}, {"member": "polar orthorhombic (Pca2₁), (001)", "note": "It has left its phase, as it was cut, and its middle fits the monoclinic (P2₁/c) crystal. The first empty level of the film lies so near the vacuum's that it may be a state of the vacuum."}, {"member": "polar orthorhombic (Pca2₁), (010)", "note": "The bare film that its change counts from is only metastable, 0.14 J/m² over one that has left the phase, in r²SCAN+rVV10.", "r²SCAN+rVV10": -0.139, "r²SCAN": -0.184, "PBEsol": -0.199, "LDA": -0.496, "one-shot HSE06": -0.067, "HSE06": -0.072}, {"member": "polar orthorhombic (Pca2₁), (100)", "r²SCAN+rVV10": -0.05, "r²SCAN": -0.101, "PBEsol": -0.175, "LDA": -0.479, "one-shot HSE06": 0.024, "HSE06": 0.019}, {"member": "tetragonal (P4₂/nmc), (001)", "note": "A film that we count as having left this phase is 0.74 J/m² lower in r²SCAN+rVV10. Any faces with which it leaves its phase are passed over, so its faces needn't be those that it has at other thicknesses.", "r²SCAN+rVV10": 0.195, "r²SCAN": 0.168, "PBEsol": 0.083, "LDA": -0.294, "one-shot HSE06": 0.29, "HSE06": 0.282}, {"member": "tetragonal (P4₂/nmc), (110)", "note": "A film that we count as having left this phase is 0.22 J/m² lower in r²SCAN+rVV10. Any faces with which it leaves its phase are passed over, so its faces needn't be those that it has at other thicknesses. The bare film that its change counts from is only metastable, 0.70 J/m² over one that has left the phase, in r²SCAN+rVV10.", "r²SCAN+rVV10": -0.249, "r²SCAN": -0.286, "PBEsol": -0.331, "LDA": -0.677, "one-shot HSE06": -0.137, "HSE06": -0.141}], "agreement": {"margin": 0.02, "all methods": {"on_each_member's_sign": {"agree": 2, "disagree": 3}, "on_each_pair's_order": {"agree": 8, "disagree": 0, "too_close_to_tell": 2}}, "r²SCAN against r²SCAN+rVV10": {"on_each_member's_sign": {"agree": 5, "disagree": 0}, "on_each_pair's_order": {"agree": 9, "disagree": 0, "too_close_to_tell": 1}, "mean_difference": -0.042, "mean_absolute_difference_as_percent_of_the_mean_size": 31.4, "mean_absolute_difference_in_changes_between_members_as_percent_of_their_mean_size": 6.2}, "PBEsol against r²SCAN+rVV10": {"on_each_member's_sign": {"agree": 5, "disagree": 0}, "on_each_pair's_order": {"agree": 9, "disagree": 0, "too_close_to_tell": 1}, "mean_difference": -0.0972, "mean_absolute_difference_as_percent_of_the_mean_size": 72.6, "mean_absolute_difference_in_changes_between_members_as_percent_of_their_mean_size": 16.1}, "LDA against r²SCAN+rVV10": {"on_each_member's_sign": {"agree": 4, "disagree": 1}, "on_each_pair's_order": {"agree": 8, "disagree": 0, "too_close_to_tell": 2}, "mean_difference": -0.414, "mean_absolute_difference_as_percent_of_the_mean_size": 309.6, "mean_absolute_difference_in_changes_between_members_as_percent_of_their_mean_size": 32.8}, "one-shot HSE06 against r²SCAN+rVV10": {"on_each_member's_sign": {"agree": 3, "disagree": 2}, "on_each_pair's_order": {"agree": 9, "disagree": 0, "too_close_to_tell": 1}, "mean_difference": 0.0846, "mean_absolute_difference_as_percent_of_the_mean_size": 63.2, "mean_absolute_difference_in_changes_between_members_as_percent_of_their_mean_size": 10.8}, "HSE06 against r²SCAN+rVV10": {"on_each_member's_sign": {"agree": 3, "disagree": 1, "too_close_to_tell": 1}, "on_each_pair's_order": {"agree": 9, "disagree": 0, "too_close_to_tell": 1}, "mean_difference": 0.0792, "mean_absolute_difference_as_percent_of_the_mean_size": 59.2, "mean_absolute_difference_in_changes_between_members_as_percent_of_their_mean_size": 10.7}}}, {"quantity": "the film's energy over the compound's usual crystal, against free H2O at 0 K, in meV per cation", "methods_and_checks": ["Single points, in VASP unless another code is named, on r²SCAN+rVV10 structures that the learned potential PET-MAD searched, at 0 K with static nuclei. One-shot HSE06 is HSE06's energy and levels on r²SCAN+rVV10's orbitals, without self-consistency. r²SCAN+rVV10's adsorption energies of water, with no vibrations, against 10 heats measured on oxides' powders: 39% off on average (our mark is 25%), and 10 are too large in size; the changes between them are 59% off (mark 50%), and 26 of 33 go the right way. This missed our marks. r²SCAN+rVV10's adsorption energies of water and ammonia, with no vibrations, against 6 from thermal desorption off single faces of TiO2 and MgO: 24% off on average (our mark is 25%), and 5 are too large in size; the changes between them are 40% off (mark 50%), and 6 of 6 go the right way. This met our marks. r²SCAN+rVV10's surface energies with water, against 7 measured on powders: 62% off on average (our mark is 25%), and 0 are too large in size; the changes between them are 92% off (mark 50%), and 13 of 17 go the right way. This missed our marks. A search with twice the effort, from another seed, found a lower form, by over 0.02 J/m², in 3 of 34 films with an ending or moved ions that keep their phase. The largest gain was 0.09 J/m², or 8% of their mean surface energy. The records give the forms so found, but a film with no such start may have missed as much."], "members": [{"member": "monoclinic (P2₁/c), (001)", "r²SCAN+rVV10": -7.4, "r²SCAN": -17.6, "PBEsol": -29.3, "LDA": -83.2, "one-shot HSE06": 7.1, "HSE06": 6.0}, {"member": "polar orthorhombic (Pca2₁), (001)", "note": "It has left its phase, as it was cut, and its middle fits the monoclinic (P2₁/c) crystal. The first empty level of the film lies so near the vacuum's that it may be a state of the vacuum.", "r²SCAN+rVV10": 21.7, "r²SCAN": 18.3, "PBEsol": 8.4, "LDA": -81.8, "one-shot HSE06": 36.1, "HSE06": 34.5}, {"member": "polar orthorhombic (Pca2₁), (010)", "note": "The bare film that its change counts from is only metastable, 0.14 J/m² over one that has left the phase, in r²SCAN+rVV10.", "r²SCAN+rVV10": 16.3, "r²SCAN": 23.8, "PBEsol": 19.1, "LDA": -53.3, "one-shot HSE06": 58.0, "HSE06": 57.6}, {"member": "polar orthorhombic (Pca2₁), (100)", "r²SCAN+rVV10": 34.9, "r²SCAN": 41.7, "PBEsol": 25.5, "LDA": -45.9, "one-shot HSE06": 76.7, "HSE06": 76.1}, {"member": "tetragonal (P4₂/nmc), (001)", "note": "A film that we count as having left this phase is 0.74 J/m² lower in r²SCAN+rVV10. Any faces with which it leaves its phase are passed over, so its faces needn't be those that it has at other thicknesses.", "r²SCAN+rVV10": 166.4, "r²SCAN": 180.8, "PBEsol": 151.2, "LDA": 56.2, "one-shot HSE06": 213.0, "HSE06": 210.7}, {"member": "tetragonal (P4₂/nmc), (110)", "note": "A film that we count as having left this phase is 0.22 J/m² lower in r²SCAN+rVV10. Any faces with which it leaves its phase are passed over, so its faces needn't be those that it has at other thicknesses. The bare film that its change counts from is only metastable, 0.70 J/m² over one that has left the phase, in r²SCAN+rVV10.", "r²SCAN+rVV10": 77.3, "r²SCAN": 89.5, "PBEsol": 67.8, "LDA": -22.8, "one-shot HSE06": 127.6, "HSE06": 126.1}], "agreement": {"margin": 3.0, "all methods": {"on_each_member's_sign": {"agree": 1, "disagree": 5}, "on_each_pair's_order": {"agree": 13, "disagree": 1, "too_close_to_tell": 1}}, "r²SCAN against r²SCAN+rVV10": {"on_each_member's_sign": {"agree": 6, "disagree": 0}, "on_each_pair's_order": {"agree": 14, "disagree": 1}, "mean_difference": 4.55, "mean_absolute_difference_as_percent_of_the_mean_size": 16.8, "mean_absolute_difference_in_changes_between_members_as_percent_of_their_mean_size": 16.0}, "PBEsol against r²SCAN+rVV10": {"on_each_member's_sign": {"agree": 6, "disagree": 0}, "on_each_pair's_order": {"agree": 14, "disagree": 1}, "mean_difference": -11.1, "mean_absolute_difference_as_percent_of_the_mean_size": 22.3, "mean_absolute_difference_in_changes_between_members_as_percent_of_their_mean_size": 13.6}, "LDA against r²SCAN+rVV10": {"on_each_member's_sign": {"agree": 2, "disagree": 4}, "on_each_pair's_order": {"agree": 13, "disagree": 1, "too_close_to_tell": 1}, "mean_difference": -90.0, "mean_absolute_difference_as_percent_of_the_mean_size": 166.7, "mean_absolute_difference_in_changes_between_members_as_percent_of_their_mean_size": 28.7}, "one-shot HSE06 against r²SCAN+rVV10": {"on_each_member's_sign": {"agree": 5, "disagree": 1}, "on_each_pair's_order": {"agree": 14, "disagree": 1}, "mean_difference": 34.9, "mean_absolute_difference_as_percent_of_the_mean_size": 64.6, "mean_absolute_difference_in_changes_between_members_as_percent_of_their_mean_size": 25.9}, "HSE06 against r²SCAN+rVV10": {"on_each_member's_sign": {"agree": 5, "disagree": 1}, "on_each_pair's_order": {"agree": 14, "disagree": 1}, "mean_difference": 33.6, "mean_absolute_difference_as_percent_of_the_mean_size": 62.3, "mean_absolute_difference_in_changes_between_members_as_percent_of_their_mean_size": 25.6}}}, {"quantity": "the film's gap, in eV", "methods_and_checks": ["Single points, in VASP unless another code is named, on r²SCAN+rVV10 structures that the learned potential PET-MAD searched, at 0 K with static nuclei. One-shot HSE06 is HSE06's energy and levels on r²SCAN+rVV10's orbitals, without self-consistency. The crystals' ionisation energies in HSE06, one-shot or self-consistent, against 9 from photoemission on oxides and GaN: 7% off on average (our mark is 10%), and 3 are too large in size; the changes between them are 71% off (mark 50%), and 24 of 27 go the right way. This missed our marks. A search with twice the effort, from another seed, found a lower form, by over 0.02 J/m², in 3 of 34 films with an ending or moved ions that keep their phase. The largest gain was 0.09 J/m², or 8% of their mean surface energy. The records give the forms so found, but a film with no such start may have missed as much. With hydrogen on the faces, the levels depend on which of several nearly tied arrangements is lowest. In 33 of our first 94 watered films with several forms, those within 0.1 eV of each other differed by over 0.5 eV in the vacuum's step, and by up to 1.9 eV, or 30% of an ionisation energy. One-shot gaps are wider than self-consistent ones by 10% in TiO2, 32% in CeO2, and within 5% of them in our other compounds that had both."], "members": [{"member": "monoclinic (P2₁/c), (001)", "r²SCAN+rVV10": 4.61, "one-shot HSE06": 5.82, "HSE06": 5.72}, {"member": "polar orthorhombic (Pca2₁), (001)", "note": "It has left its phase, as it was cut, and its middle fits the monoclinic (P2₁/c) crystal. The first empty level of the film lies so near the vacuum's that it may be a state of the vacuum.", "r²SCAN+rVV10": 4.3, "one-shot HSE06": 5.01, "HSE06": 4.94}, {"member": "polar orthorhombic (Pca2₁), (010)", "note": "The bare film that its change counts from is only metastable, 0.14 J/m² over one that has left the phase, in r²SCAN+rVV10.", "r²SCAN+rVV10": 5.04, "one-shot HSE06": 6.31, "HSE06": 6.21}, {"member": "polar orthorhombic (Pca2₁), (100)", "r²SCAN+rVV10": 5.05, "one-shot HSE06": 6.3, "HSE06": 6.21}, {"member": "tetragonal (P4₂/nmc), (001)", "note": "A film that we count as having left this phase is 0.74 J/m² lower in r²SCAN+rVV10. Any faces with which it leaves its phase are passed over, so its faces needn't be those that it has at other thicknesses.", "r²SCAN+rVV10": 4.78, "one-shot HSE06": 6.08, "HSE06": 5.97}, {"member": "tetragonal (P4₂/nmc), (110)", "note": "A film that we count as having left this phase is 0.22 J/m² lower in r²SCAN+rVV10. Any faces with which it leaves its phase are passed over, so its faces needn't be those that it has at other thicknesses. The bare film that its change counts from is only metastable, 0.70 J/m² over one that has left the phase, in r²SCAN+rVV10.", "r²SCAN+rVV10": 5.18, "one-shot HSE06": 6.06, "HSE06": 5.93}], "agreement": {"margin": 0.05, "all methods": {"on_each_member's_sign": {"agree": 6, "disagree": 0}, "on_each_pair's_order": {"agree": 11, "disagree": 2, "too_close_to_tell": 2}}, "one-shot HSE06 against r²SCAN+rVV10": {"on_each_member's_sign": {"agree": 6, "disagree": 0}, "on_each_pair's_order": {"agree": 11, "disagree": 2, "too_close_to_tell": 2}, "mean_difference": 1.1, "mean_absolute_difference_as_percent_of_the_mean_size": 22.9, "mean_absolute_difference_in_changes_between_members_as_percent_of_their_mean_size": 69.6}, "HSE06 against r²SCAN+rVV10": {"on_each_member's_sign": {"agree": 6, "disagree": 0}, "on_each_pair's_order": {"agree": 11, "disagree": 2, "too_close_to_tell": 2}, "mean_difference": 1.0, "mean_absolute_difference_as_percent_of_the_mean_size": 20.8, "mean_absolute_difference_in_changes_between_members_as_percent_of_their_mean_size": 67.9}}}, {"quantity": "the crystal's ionisation energy through the film's faces, as their mean, in eV", "methods_and_checks": ["Single points, in VASP unless another code is named, on r²SCAN+rVV10 structures that the learned potential PET-MAD searched, at 0 K with static nuclei. One-shot HSE06 is HSE06's energy and levels on r²SCAN+rVV10's orbitals, without self-consistency. The crystals' ionisation energies in HSE06, one-shot or self-consistent, against 9 from photoemission on oxides and GaN: 7% off on average (our mark is 10%), and 3 are too large in size; the changes between them are 71% off (mark 50%), and 24 of 27 go the right way. This missed our marks. A search with twice the effort, from another seed, found a lower form, by over 0.02 J/m², in 3 of 34 films with an ending or moved ions that keep their phase. The largest gain was 0.09 J/m², or 8% of their mean surface energy. The records give the forms so found, but a film with no such start may have missed as much. With hydrogen on the faces, the levels depend on which of several nearly tied arrangements is lowest. In 33 of our first 94 watered films with several forms, those within 0.1 eV of each other differed by over 0.5 eV in the vacuum's step, and by up to 1.9 eV, or 30% of an ionisation energy. One-shot gaps are wider than self-consistent ones by 10% in TiO2, 32% in CeO2, and within 5% of them in our other compounds that had both."], "members": [{"member": "monoclinic (P2₁/c), (001)", "r²SCAN+rVV10": 6.29, "one-shot HSE06": 7.03, "HSE06": 7.0}, {"member": "polar orthorhombic (Pca2₁), (001)", "note": "It has left its phase, as it was cut, and its middle fits the monoclinic (P2₁/c) crystal. The first empty level of the film lies so near the vacuum's that it may be a state of the vacuum."}, {"member": "polar orthorhombic (Pca2₁), (010)", "note": "The bare film that its change counts from is only metastable, 0.14 J/m² over one that has left the phase, in r²SCAN+rVV10.", "r²SCAN+rVV10": 7.26, "one-shot HSE06": 8.02, "HSE06": 8.05}, {"member": "polar orthorhombic (Pca2₁), (100)", "r²SCAN+rVV10": 6.25, "one-shot HSE06": 7.0, "HSE06": 6.98}, {"member": "tetragonal (P4₂/nmc), (001)", "note": "A film that we count as having left this phase is 0.74 J/m² lower in r²SCAN+rVV10. Any faces with which it leaves its phase are passed over, so its faces needn't be those that it has at other thicknesses.", "r²SCAN+rVV10": 6.76, "one-shot HSE06": 7.47, "HSE06": 7.46}, {"member": "tetragonal (P4₂/nmc), (110)", "note": "A film that we count as having left this phase is 0.22 J/m² lower in r²SCAN+rVV10. Any faces with which it leaves its phase are passed over, so its faces needn't be those that it has at other thicknesses. The bare film that its change counts from is only metastable, 0.70 J/m² over one that has left the phase, in r²SCAN+rVV10.", "r²SCAN+rVV10": 5.95, "one-shot HSE06": 6.66, "HSE06": 6.65}], "agreement": {"margin": 0.05, "all methods": {"on_each_member's_sign": {"agree": 5, "disagree": 0}, "on_each_pair's_order": {"agree": 9, "disagree": 0, "too_close_to_tell": 1}}, "one-shot HSE06 against r²SCAN+rVV10": {"on_each_member's_sign": {"agree": 5, "disagree": 0}, "on_each_pair's_order": {"agree": 9, "disagree": 0, "too_close_to_tell": 1}, "mean_difference": 0.734, "mean_absolute_difference_as_percent_of_the_mean_size": 11.3, "mean_absolute_difference_in_changes_between_members_as_percent_of_their_mean_size": 4.5}, "HSE06 against r²SCAN+rVV10": {"on_each_member's_sign": {"agree": 5, "disagree": 0}, "on_each_pair's_order": {"agree": 9, "disagree": 0, "too_close_to_tell": 1}, "mean_difference": 0.726, "mean_absolute_difference_as_percent_of_the_mean_size": 11.2, "mean_absolute_difference_in_changes_between_members_as_percent_of_their_mean_size": 6.7}}}, {"quantity": "the energy of the change from the bare film, against free H2O at 0 K, in eV for each (H2O taken up)", "methods_and_checks": ["Single points, in VASP unless another code is named, on r²SCAN+rVV10 structures that the learned potential PET-MAD searched, at 0 K with static nuclei. One-shot HSE06 is HSE06's energy and levels on r²SCAN+rVV10's orbitals, without self-consistency. r²SCAN+rVV10's adsorption energies of water, with no vibrations, against 10 heats measured on oxides' powders: 39% off on average (our mark is 25%), and 10 are too large in size; the changes between them are 59% off (mark 50%), and 26 of 33 go the right way. This missed our marks. r²SCAN+rVV10's adsorption energies of water and ammonia, with no vibrations, against 6 from thermal desorption off single faces of TiO2 and MgO: 24% off on average (our mark is 25%), and 5 are too large in size; the changes between them are 40% off (mark 50%), and 6 of 6 go the right way. This met our marks. r²SCAN+rVV10's surface energies with water, against 7 measured on powders: 62% off on average (our mark is 25%), and 0 are too large in size; the changes between them are 92% off (mark 50%), and 13 of 17 go the right way. This missed our marks. A search with twice the effort, from another seed, found a lower form, by over 0.02 J/m², in 3 of 34 films with an ending or moved ions that keep their phase. The largest gain was 0.09 J/m², or 8% of their mean surface energy. The records give the forms so found, but a film with no such start may have missed as much."], "members": [{"member": "monoclinic (P2₁/c), (001)", "r²SCAN+rVV10": -1.707, "r²SCAN": -1.529, "PBEsol": -1.517, "LDA": -1.966, "one-shot HSE06": -1.305, "HSE06": -1.306}, {"member": "polar orthorhombic (Pca2₁), (010)", "note": "The bare film that its change counts from is only metastable, 0.14 J/m² over one that has left the phase, in r²SCAN+rVV10.", "r²SCAN+rVV10": -2.028, "r²SCAN": -1.86, "PBEsol": -1.737, "LDA": -2.159, "one-shot HSE06": -1.643, "HSE06": -1.643}, {"member": "polar orthorhombic (Pca2₁), (100)", "r²SCAN+rVV10": -1.611, "r²SCAN": -1.427, "PBEsol": -1.429, "LDA": -1.888, "one-shot HSE06": -1.194, "HSE06": -1.194}, {"member": "tetragonal (P4₂/nmc), (001)", "note": "A film that we count as having left this phase is 0.74 J/m² lower in r²SCAN+rVV10. Any faces with which it leaves its phase are passed over, so its faces needn't be those that it has at other thicknesses.", "r²SCAN+rVV10": -1.255, "r²SCAN": -1.046, "PBEsol": -1.082, "LDA": -1.626, "one-shot HSE06": -0.83, "HSE06": -0.833}, {"member": "tetragonal (P4₂/nmc), (110)", "note": "A film that we count as having left this phase is 0.22 J/m² lower in r²SCAN+rVV10. Any faces with which it leaves its phase are passed over, so its faces needn't be those that it has at other thicknesses. The bare film that its change counts from is only metastable, 0.70 J/m² over one that has left the phase, in r²SCAN+rVV10.", "r²SCAN+rVV10": -1.947, "r²SCAN": -1.731, "PBEsol": -1.721, "LDA": -2.286, "one-shot HSE06": -1.489, "HSE06": -1.489}], "agreement": {"margin": 0.03, "all methods": {"on_each_member's_sign": {"agree": 5, "disagree": 0}, "on_each_pair's_order": {"agree": 9, "disagree": 1}}, "r²SCAN against r²SCAN+rVV10": {"on_each_member's_sign": {"agree": 5, "disagree": 0}, "on_each_pair's_order": {"agree": 10, "disagree": 0}, "mean_difference": 0.191, "mean_absolute_difference_as_percent_of_the_mean_size": 11.2, "mean_absolute_difference_in_changes_between_members_as_percent_of_their_mean_size": 6.7}, "PBEsol against r²SCAN+rVV10": {"on_each_member's_sign": {"agree": 5, "disagree": 0}, "on_each_pair's_order": {"agree": 9, "disagree": 0, "too_close_to_tell": 1}, "mean_difference": 0.212, "mean_absolute_difference_as_percent_of_the_mean_size": 12.4, "mean_absolute_difference_in_changes_between_members_as_percent_of_their_mean_size": 14.9}, "LDA against r²SCAN+rVV10": {"on_each_member's_sign": {"agree": 5, "disagree": 0}, "on_each_pair's_order": {"agree": 9, "disagree": 1}, "mean_difference": -0.275, "mean_absolute_difference_as_percent_of_the_mean_size": 16.1, "mean_absolute_difference_in_changes_between_members_as_percent_of_their_mean_size": 29.8}, "one-shot HSE06 against r²SCAN+rVV10": {"on_each_member's_sign": {"agree": 5, "disagree": 0}, "on_each_pair's_order": {"agree": 10, "disagree": 0}, "mean_difference": 0.417, "mean_absolute_difference_as_percent_of_the_mean_size": 24.4, "mean_absolute_difference_in_changes_between_members_as_percent_of_their_mean_size": 9.0}, "HSE06 against r²SCAN+rVV10": {"on_each_member's_sign": {"agree": 5, "disagree": 0}, "on_each_pair's_order": {"agree": 10, "disagree": 0}, "mean_difference": 0.417, "mean_absolute_difference_as_percent_of_the_mean_size": 24.4, "mean_absolute_difference_in_changes_between_members_as_percent_of_their_mean_size": 8.9}}}, {"quantity": "the mean surface stress, in N/m", "methods_and_checks": ["Single points, in VASP unless another code is named, on r²SCAN+rVV10 structures that the learned potential PET-MAD searched, at 0 K with static nuclei. One-shot HSE06 is HSE06's energy and levels on r²SCAN+rVV10's orbitals, without self-consistency. It hasn't been checked against measurements. A search with twice the effort, from another seed, found a lower form, by over 0.02 J/m², in 3 of 34 films with an ending or moved ions that keep their phase. The largest gain was 0.09 J/m², or 8% of their mean surface energy. The records give the forms so found, but a film with no such start may have missed as much."], "members": [{"member": "monoclinic (P2₁/c), (001)", "r²SCAN+rVV10": 0.83}, {"member": "polar orthorhombic (Pca2₁), (001)", "note": "It has left its phase, as it was cut, and its middle fits the monoclinic (P2₁/c) crystal. The first empty level of the film lies so near the vacuum's that it may be a state of the vacuum."}, {"member": "polar orthorhombic (Pca2₁), (010)", "note": "The bare film that its change counts from is only metastable, 0.14 J/m² over one that has left the phase, in r²SCAN+rVV10.", "r²SCAN+rVV10": -1.48}, {"member": "polar orthorhombic (Pca2₁), (100)", "r²SCAN+rVV10": -0.36}, {"member": "tetragonal (P4₂/nmc), (001)", "note": "A film that we count as having left this phase is 0.74 J/m² lower in r²SCAN+rVV10. Any faces with which it leaves its phase are passed over, so its faces needn't be those that it has at other thicknesses.", "r²SCAN+rVV10": -2.2}, {"member": "tetragonal (P4₂/nmc), (110)", "note": "A film that we count as having left this phase is 0.22 J/m² lower in r²SCAN+rVV10. Any faces with which it leaves its phase are passed over, so its faces needn't be those that it has at other thicknesses. The bare film that its change counts from is only metastable, 0.70 J/m² over one that has left the phase, in r²SCAN+rVV10.", "r²SCAN+rVV10": -0.34}]}, {"quantity": "the polar shift in the film's middle, as a percentage of the crystal's", "methods_and_checks": ["Single points, in VASP unless another code is named, on r²SCAN+rVV10 structures that the learned potential PET-MAD searched, at 0 K with static nuclei. One-shot HSE06 is HSE06's energy and levels on r²SCAN+rVV10's orbitals, without self-consistency. It hasn't been checked against measurements. A search with twice the effort, from another seed, found a lower form, by over 0.02 J/m², in 3 of 34 films with an ending or moved ions that keep their phase. The largest gain was 0.09 J/m², or 8% of their mean surface energy. The records give the forms so found, but a film with no such start may have missed as much. With hydrogen on the faces, the levels depend on which of several nearly tied arrangements is lowest. In 33 of our first 94 watered films with several forms, those within 0.1 eV of each other differed by over 0.5 eV in the vacuum's step, and by up to 1.9 eV, or 30% of an ionisation energy."], "members": [{"member": "polar orthorhombic (Pca2₁), (001)", "note": "It has left its phase, as it was cut, and its middle fits the monoclinic (P2₁/c) crystal. The first empty level of the film lies so near the vacuum's that it may be a state of the vacuum."}, {"member": "polar orthorhombic (Pca2₁), (010)", "note": "The bare film that its change counts from is only metastable, 0.14 J/m² over one that has left the phase, in r²SCAN+rVV10.", "r²SCAN+rVV10": 102.0}, {"member": "polar orthorhombic (Pca2₁), (100)", "r²SCAN+rVV10": 99.0}]}]}